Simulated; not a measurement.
{"formula": "C7H8FNO2S", "space_group": "P2_1/c", "property": "orbital make-up of the electronic states", "method": {"name": "r²SCAN+rVV10, with Löwdin's projections of the states", "program": "our DFT code", "known_error": "In our tests on 61 crystals, our DFT code and VASP agreed within 0.05 eV on a centre and 1 point on a share nine times in ten, but another choice of orbitals often changes a share by 10 to 60% of itself, and typically moves a centre by 0.1 eV, or by 0.3 for an early metal's d and 0.7 for a metal's p."}, "notes": ["Our DFT code projects the states on free atoms' orbitals, made orthogonal by Löwdin's method, and our own script averages over energy, so counts and shares are approximate.", "A shell's centre is the mean energy of the middle 80% of its filled states, over all its element's atoms, and its marks are the means around their 10% and 90% points. Its count includes its share of the bonds, so a formally empty shell has one too.", "Energies are from the valence-band top, and states are counted down to −12 eV. A shell may have gaps between its marks, so its centre is a mean and needn't be a level. Weight in a distant band can pull a mark far out, and the centre too.", "The shares of the highest filled and the lowest empty state are means over any states that are degenerate with them. Those within 0.3 eV can differ, since a flatter band nearby can outweigh that state.", "The rest of the states lies in shells that aren't named, such as most elements' outer s, or in no orbital, as between the atoms.", "The remaining notes are on the crystal's structure and ground state.", "In a crystal of molecules, the gap in r²SCAN+rVV10 was typically 35 to 45% narrower than by G₀W₀ in our tests."], "caution": "Some of these results are doubtful; see the notes after them.", "structure": {"cell": {"a": 16.285, "b": 4.982, "c": 9.811, "beta": 99.96}, "sites": [["C", "4e", 0.0797, -0.0001, 0.4065], ["C", "4e", 0.2791, 0.5435, 0.8719], ["C", "4e", 0.2999, 0.6901, -0.006], ["C", "4e", 0.3283, 0.1727, 0.3456], ["C", "4e", 0.3699, 0.6203, 0.09], ["C", "4e", 0.3973, 0.2474, 0.4415], ["C", "4e", 0.4161, 0.0999, 0.5623], ["H", "4e", 0.0254, 0.1305, 0.4011], ["H", "4e", 0.0621, 0.7113, 0.9058], ["H", "4e", 0.1254, 0.0482, 0.4981], ["H", "4e", 0.1936, 0.686, 0.2683], ["H", "4e", 0.2614, 0.6419, 0.5145], ["H", "4e", 0.3118, 0.2815, 0.2492], ["H", "4e", 0.3877, 0.7325, 0.1851], ["H", "4e", 0.4361, 0.0851, 0.9226], ["O", "4e", 0.0676, 0.5314, 0.6381], ["O", "4e", 0.1479, 0.1547, 0.7613], ["N", "4e", 0.2088, 0.6147, 0.7705], ["S", "4e", 0.1229, 0.0668, 0.258], ["F", "4e", 0.4822, 0.176, 0.6576]], "relaxed_in": "r²SCAN+rVV10", "starting_structure": "a measured one from the Crystallography Open Database"}, "values": {"filled_shells": {"C 2p": {"electrons_per_atom": 2.9, "centre_eV": -4.68, "lower_mark_eV": -9.1, "upper_mark_eV": -0.7}, "H 1s": {"electrons_per_atom": 0.6, "centre_eV": -5.73, "lower_mark_eV": -9.6, "upper_mark_eV": -3.1}, "O 2p": {"electrons_per_atom": 4.8, "centre_eV": -3.29, "lower_mark_eV": -6.9, "upper_mark_eV": -1.7}, "N 2p": {"electrons_per_atom": 4.0, "centre_eV": -4.92, "lower_mark_eV": -10.1, "upper_mark_eV": -0.9}, "S 3p": {"electrons_per_atom": 1.5, "centre_eV": -6.86, "lower_mark_eV": -9.2, "upper_mark_eV": -4.3}, "F 2p": {"electrons_per_atom": 5.3, "centre_eV": -5.63, "lower_mark_eV": -8.8, "upper_mark_eV": -2.8}}, "shares_within_0.3_eV_of_the_valence_band_top_percent": {"C 2p": 69, "N 2p": 18, "F 2p": 7, "S 3p": 1, "O 2p": 1, "H 1s": 1, "the rest": 3}, "shares_within_0.3_eV_of_the_conduction_band_bottom_percent": {"C 2p": 89, "H 1s": 1, "F 2p": 1, "the rest": 8}, "shares_of_the_highest_filled_state_percent": {"C 2p": 70, "N 2p": 18, "F 2p": 6, "O 2p": 1, "S 3p": 1, "H 1s": 1, "the rest": 3}, "shares_of_the_lowest_empty_state_percent": {"C 2p": 89, "F 2p": 1, "O 2p": 1, "the rest": 9}}, "ground_state": {"method": "r²SCAN+rVV10", "program": "our DFT code", "energy_above_hull_meV_per_atom": 271, "magnetic_order": "none"}, "notes_on_the_results": {"notes": ["What a shell has below the lowest energy that is counted, as in the 2s bands of N, O and F, is left out, so its count can be short. That limit may run through a band here, so the marks and centres of N 2p may depend on it.", "The remaining notes are on the crystal's structure and ground state.", "Its volume ends 10% smaller than in the measured structure from which it began. The calculation leaves out thermal and zero-point expansion."]}, "run_times": {"this_property": ["Our DFT code, r²SCAN+rVV10 single point with density of states (80 atoms, 45 k-points, 264-point k-mesh for the density of states): 2.7 min on 16 vCPUs (Intel Xeon)."]}}